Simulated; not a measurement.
{"material": "rutile TiO₂ with 2 La for Ti and 1 O vacancy in 8 formula units, in the lowest arrangement found, stress-free", "wanted": "its permittivity, soft modes and gap, as a capacitor's dielectric", "series": ["rutile TiO₂ with 2 M for Ti and 1 O vacancy in 8 formula units, in the lowest arrangement found, stress-free: M changes", "rutile TiO₂ with n times 2 La for Ti and 1 O vacancy, in the lowest arrangement found, stress-free: the share changes", "rutile TiO₂ with 2 La for Ti in 8 formula units, made neutral, in the lowest arrangement found, stress-free: what makes it neutral changes"], "method": "Plane-wave PAW DFT in VASP 6.6.1 (a patched build, r10 and r13), at 0 K and without spin, in a neutral periodic cell, Ti₆La₂O₁₅. It has a cutoff of 600 eV, mostly the GW potentials, a correction for Pulay stress, and 16 k-points, moved a quarter of a step off Γ. The learned potential PET-MAD relaxed all 16 distinct arrangements of the added and missing atoms. It then searched for distortions from 190 shaken starts, and PBEsol relaxed its lowest 4 minima and went on from the lowest. The arrangements had two searches, of which the second and longer favoured symmetric ones, and replaced the first only if PBEsol put it 3 meV per formula unit lower. Each functional relaxed the atoms and the lattice itself, and went on downhill wherever a vibration at Γ was unstable, alone or with a strain, whose stiffness was taken from the learned potential. So only distortions with this cell's period were tried. PBEsol had put another form of the rutile cell, with 2.7% less volume, within 20 meV per formula unit of its own, so r²SCAN+rVV10 and the LDA then relaxed it too. That gave no minimum of this phase over 0.5 meV per formula unit below the one that each functional already had, which may be such a form itself. Force constants are by central differences: along all 66 directions in PBEsol, and along the soft and polar ones (23 in r²SCAN+rVV10 and 20 in the LDA) in the others, with PBEsol's between the rest. Optical permittivities and Born charges are by perturbation theory, which VASP doesn't have for meta-GGAs. So each permittivity that is labelled r²SCAN+rVV10 has that functional's structure and forces, but PBEsol's optical part and Born charges on that structure. For fields of 1 MV/cm, the atoms are relaxed at fixed strain under the field's forces on their zero-field Born charges, with the symmetry that the field leaves. Gaps are on a finer mesh through Γ. A hybrid's is for the r²SCAN+rVV10 structure, as PBEsol's gap there plus the hybrid's change from it on a coarse mesh. The dielectric-dependent hybrid is PBE0 with its share of exact exchange set to 1 over PBEsol's mean optical permittivity there.", "definitions": "Permittivities are relative and at fixed strain, for one domain with classical ions at 0 K, and have no part from moving walls, hopping defects or carriers. a, b and c are the conventional axes of the ideal rutile structure, as this cell deforms them. Where it shears them, values along a, b and c are along the three perpendicular directions that lie nearest to them. A mean is a third of the trace. A numerical range is for every force constant being 0.1 eV/Å² stiffer or softer, and a permittivity is given as over a value where a direction that carries a dipole is too flat to resolve. The permittivity between two fields is the change in electric displacement over the change in field, each applied to the relaxed cell. An axis's soft mode is the lowest transverse vibration that gives at least a tenth of the ions' permittivity along it, or else the one that gives most. Where several give about a tenth, a slight change in the forces can change which that is. A negative frequency is an imaginary one. A polar distortion is one that allows a polarisation which the ions on their ideal sites wouldn't, and may be only a dopant's off-centring. Shifts are from the nearest ideal sites, less the anions' mean shift. Their polarisation has no part from the electrons, and includes that of the atoms that move around a dopant or vacancy, which isn't ferroelectricity. Space groups hold within 0.012 Å, and coordinations are Hoppe's effective ones. A cell's framework is the bonds of the cations on Ti's sites, up to 1.3 times each one's mean length. The cell counts as its phase while it keeps most of the ideal framework's bonds, gains few others, and keeps roughly its shape, so it may be tilted, distorted, or rebuilt around a dopant.", "known_errors": ["Against measurements, where the first method is judged by marks that were set beforehand. In these checks alone, a cell with any polar distortion counts as having a 1/ε of 0, since none of the measured crystals is ferroelectric.", "1/ε of rutile, anatase, SnO₂ and GeO₂ at room temperature, in r²SCAN+rVV10, PBEsol and the LDA: 7 values are off by a mean 27%, 31% and 21%, or with signs −23%, −31% and −19% (mark 20%). That misses.", "1/ε of rutile, titanates and BaZrO₃ under 50 K, in r²SCAN+rVV10, PBEsol and the LDA: 6 values are off by a mean 32%, 49% and 31%, or with signs −27%, −49% and −2.7% (mark 20%). That misses.", "1/ε between undoped oxides or their axes, in r²SCAN+rVV10, PBEsol and the LDA: 20 changes are off by 23%, 24% and 26% of their mean size (mark 50%); the sign is right in 20, 20 and 20 of 20 (mark 80%). That passes. Scored again afterwards, with each polar cell's own permittivity: 20 changes are off by 24%, 26% and 26% of their mean size; the sign is right in 20, 19 and 20 of 20.", "1/ε with doping or alloying, in rutile, perovskites and MgO, where Al in rutile has only a sign, in r²SCAN+rVV10, PBEsol and the LDA: 7 changes are off by 132%, 122% and 136% of their mean size (mark 50%); the sign is right in 8, 5 and 7 of 10 (mark 80%). That misses. Scored again afterwards, with each polar cell's own permittivity: 7 changes are off by 62%, 72% and 63% of their mean size; the sign is right in 8, 6 and 7 of 10.", "SrTiO₃'s permittivity between ±1 MV/cm at room temperature, from a fit that is probably extrapolated, and which of two directions in rutile a field lowers more, in r²SCAN+rVV10, PBEsol and the LDA: 1 value is off by 39%, 54% and 17%, or with signs 39%, 54% and 17% (mark 30%); the sign is right in 1, 1 and 1 of 1 (mark 100%). That misses.", "Undoped oxides' soft modes at room temperature, in r²SCAN+rVV10, PBEsol and the LDA: 11 values are off by a mean 17%, 27% and 15%, or with signs −14%, −27% and −9% (mark 15%). That misses.", "Undoped oxides' lattice constants at room temperature, in r²SCAN+rVV10, PBEsol and the LDA: 12 values are off by a mean 0.2%, 0.3% and 1.2%, or with signs −0.2%, −0.3% and −1.2% (mark 0.5%). That passes.", "Undoped oxides' optical permittivity, which for the first method is PBEsol's on its structure, in r²SCAN+rVV10, PBEsol and the LDA: 7 values are off by a mean 15%, 16% and 15%, or with signs 15%, 16% and 15% (mark 10%). That misses.", "Undoped oxides' gaps, mostly optical ones, in HSE06, the dielectric-dependent hybrid, r²SCAN+rVV10, PBEsol and the LDA: 18 values are off by a mean 8%, 6%, 29%, 42% and 40%, or with signs −2.6%, 3.0%, −29%, −42% and −40% (mark 10%); 11 changes are off by 38%, 20%, 38%, 48% and 43% of their mean size (mark 50%); the sign is right in 10, 11, 10, 9 and 10 of 11 (mark 80%). That passes.", "Undoped rutile TiO₂ is much too soft here. Its permittivity in r²SCAN+rVV10 is about 270 along a and 440 along c, against a measured 90 and 167 at room temperature, and 115 and 251 at 4 K (Samara and Peercy). So it probably turns polar too readily with strain or dopants. In PBEsol even the stress-free crystal distorts, by its vibration at (½, ½, ¼), which the real one doesn't.", "A ferroelectric cell's permittivity is that of one frozen domain. So a dopant or strain that makes it more polar can lower it here, and yet raise it at room temperature, by bringing the Curie point nearer. No such permittivity has a check against measurements.", "A finer k-mesh moved a soft mode's force constant by up to 0.1 eV/Å² in rutile, anatase and SrTiO₃, which is about 3% of a permittivity of 100, and 30% of one of 1,000. Equivalent axes can differ by as much. Four cases were repeated whole on finer meshes, which moved their gaps by under 1%.", "In the first 63 repeats in Quantum ESPRESSO, with other potentials, PBEsol's 1/ε differed by a median 3%. Soft crystals differed more: KTaO₃'s permittivity was about 330 here and 2,500 there, and BaO's 109 and 75.", "A doped cell is one arrangement, and not an average over them. So the arrangement, and the cell's shape, can decide the sign of a change, and of a trend with the share.", "The learned potential slightly favours polar forms. Of the first 135 cells that were searched again from another seed, two ended lower, by 1 and 4 meV per formula unit. "], "doubts": ["Some of these results are doubtful; see the notes after them."], "static_permittivity_along_a_b_c": {"r²SCAN+rVV10": [23.4, 22.7, 25.2], "PBEsol": [24.3, 23.6, 33.6], "LDA": [22.2, 21.5, 24.9]}, "mean_static_permittivity": {"r²SCAN+rVV10": 23.8, "PBEsol": 27.2, "LDA": 22.9}, "principal_static_permittivities": {"r²SCAN+rVV10": [13.7, 25.6, 32.0], "PBEsol": [13.6, 33.6, 34.3], "LDA": [13.3, 25.2, 30.1]}, "optical_permittivity_along_a_b_c": {"PBEsol on the r²SCAN+rVV10 structure": [5.05, 4.95, 5.43], "PBEsol": [5.03, 4.95, 5.47], "LDA": [5.13, 5.01, 5.51]}, "along c (the most polarisable axis in PBEsol)": {"static_permittivity's_numerical_range": {"r²SCAN+rVV10": [24.8, 25.6], "PBEsol": [32.7, 34.7], "LDA": [24.6, 25.3]}, "permittivity_between_fields_of_±1_MV_per_cm": {"r²SCAN+rVV10": 25.1, "PBEsol": 33.5, "LDA": 24.9}, "polarisation_gained_in_each_field_uC_per_cm2": {"r²SCAN+rVV10": [2.12, 2.15], "PBEsol": [2.8, 2.96], "LDA": [2.09, 2.15]}, "energy_stored_in_each_field_J_per_cm3": {"r²SCAN+rVV10": [1.05, 1.08], "PBEsol": [1.38, 1.49], "LDA": [1.04, 1.08]}}, "soft_mode_along_a_b_c_per_cm": {"r²SCAN+rVV10": [321, 182, 208], "PBEsol": [226, 180, 119], "LDA": [227, 180, 356]}, "its_share_of_the_ions'_permittivity": {"r²SCAN+rVV10": [0.12, 0.13, 0.13], "PBEsol": [0.12, 0.12, 0.11], "LDA": [0.15, 0.14, 0.12]}, "the_cell's_lowest_and_highest_optical_vibration_per_cm": {"PBEsol": [86, 837]}, "gap_eV": {"r²SCAN+rVV10": 3.07, "PBEsol": 2.65, "LDA": 2.65, "HSE06": 4.32, "dielectric-dependent hybrid": 4.54}, "dielectric-dependent_hybrid's_share_of_exact_exchange": 0.195, "space_group": {"r²SCAN+rVV10": "P1, with a polar distortion", "PBEsol": "P1, with a polar distortion", "LDA": "P1, with a polar distortion"}, "a_b_c_A": {"r²SCAN+rVV10": [5.064, 5.003, 3.116], "PBEsol": [5.124, 5.105, 3.043], "LDA": [5.042, 4.974, 3.06]}, "angles_deg": {"r²SCAN+rVV10": [85.4, 85.8, 78.1], "PBEsol": [86.2, 86.1, 76.5], "LDA": [85.4, 85.7, 77.7]}, "volume_per_formula_unit_A3": {"r²SCAN+rVV10": 38.43, "PBEsol": 38.57, "LDA": 37.31}, "mean_polar_shift_of_Ti_along_a_b_c_A": {"r²SCAN+rVV10": [0.021, 0.028, 0.056], "PBEsol": [0.032, 0.04, 0.027], "LDA": [0.023, 0.033, 0.047]}, "polarisation_of_the_ions'_shifts_by_formal_charges_uC_per_cm2": {"r²SCAN+rVV10": 8.8, "PBEsol": 6.1, "LDA": 7.9}, "what_explains_them_in_r²SCAN+rVV10": {"by_element": {"Ti": {"mean_bond_A": 1.895, "shortest_bond_A": 1.73, "coordination": 4.8, "largest_shift_A": 0.75, "mean_PBEsol_born_charge_along_a_b_c_e": [4.81, 4.7, 5.53]}, "La": {"mean_bond_A": 2.414, "shortest_bond_A": 2.313, "coordination": 5.9, "largest_shift_A": 0.79, "mean_PBEsol_born_charge_along_a_b_c_e": [4.4, 4.2, 4.65]}, "O": {"largest_shift_A": 0.77, "mean_PBEsol_born_charge_along_a_b_c_e": [-2.51, -2.44, -2.83]}}, "framework's_bonds": {"ideal": 45, "lost": 3, "new": 4}, "cations_on_the_sites_beside_each_anion_vacancy": ["La Ti Ti"], "valence_edge": {"over_the_mean_potential_at_the_oxygen_cores_eV": 122.25, "elements'_shares": {"O": 0.96}}, "conduction_edge": {"over_the_mean_potential_at_the_oxygen_cores_eV": 125.32, "elements'_shares": {"Ti": 0.89, "O": 0.1}}}, "changes": {"from": "rutile TiO₂, stress-free", "1000 over the mean static permittivity": {"r²SCAN+rVV10": 39.0, "PBEsol": 34.7, "LDA": 39.6, "methods_agree_on_the_sign": "yes"}, "the permittivity between fields of ±1 MV/cm along the most polarisable axis": {"r²SCAN+rVV10": -278.9, "PBEsol": -381.5, "LDA": -247.1, "methods_agree_on_the_sign": "yes"}, "the gap, in eV": {"r²SCAN+rVV10": 0.86, "PBEsol": 0.78, "LDA": 0.81, "HSE06": 0.92, "dielectric-dependent hybrid": 1.54, "methods_agree_on_the_sign": "yes"}}, "wholly_in_r²SCAN+rVV10": {"method": "The same structure and force constants, with r²SCAN+rVV10's own optical permittivity and Born charges, from finite fields on a k-mesh of their own. In tests in PBEsol, such meshes made the optical permittivity 2 to 3% too low.", "static_permittivity_along_a_b_c": [22.4, 21.8, 24.3], "optical_permittivity_along_a_b_c": [4.56, 4.47, 4.92]}, "r²SCAN+rVV10_structure": {"cell_A": [[5.555, 5.492, 0.376], [4.513, -4.452, -0.018], [-5.247, -0.757, -6.403]], "fractional_positions": {"Ti": "0.4280 0.8933 0.7861; 0.1129 0.6240 0.2482; 0.8207 0.3458 0.6999; 0.1678 0.2638 0.5226; 0.6456 0.1152 0.2273; 0.5820 0.4877 0.9813", "La": "0.0892 0.9892 0.0398; 0.6308 0.7519 0.4489", "O": "0.3740 0.1840 0.7514; 0.3698 0.5697 0.7554; 0.3828 0.7525 0.5206; 0.1110 0.3544 0.3096; 0.0905 0.9405 0.3208; 0.2155 0.6010 0.1051; 0.9036 0.0995 0.7597; 0.8528 0.6477 0.7286; 0.5682 0.1767 0.4324; 0.9343 0.2699 0.5180; 0.6442 0.4057 0.2022; 0.3612 0.9985 0.9905; 0.6963 0.0013 0.9923; 0.6592 0.8009 0.1949; 0.8046 0.4766 0.9645"}}, "notes_on_the_results": {"doubts": ["From some starts the learned potential relaxed the rutile cell into another structure, which it put about 143 meV per formula unit lower, so that cell is probably only metastable.", "The rutile cell is partly rebuilt, since its framework has 4 bonds that the ideal phase lacks."]}, "run_times": ["a search with the learned potential PET-MAD, 4 runs (23 atoms): 157 to 201 s each on 16 vCPUs (AMD EPYC).", "a search with the learned potential PET-MAD, 4 runs (23 atoms): 146 to 298 s each on 32 vCPUs (AMD EPYC, Intel Xeon).", "PBEsol relaxation in VASP, 21 runs (23 atoms): 100 to 612 s each on 16 vCPUs (AMD EPYC, Intel Xeon).", "PBEsol forces on displaced atoms in VASP, 25 runs (23 atoms): 1,088 to 2,416 s each on 16 vCPUs (AMD EPYC, Intel Xeon).", "r²SCAN+rVV10 relaxation in VASP, 15 runs (23 atoms): 320 to 1,422 s each on 16 vCPUs (AMD EPYC, Intel Xeon).", "PBEsol permittivity and Born charges by perturbation theory in VASP, 5 runs (23 atoms): 764 to 2,049 s each on 16 vCPUs (AMD EPYC, Intel Xeon).", "r²SCAN+rVV10 forces on displaced atoms in VASP, 39 runs (23 atoms): 489 to 2,013 s each on 16 vCPUs (AMD EPYC, Intel Xeon).", "LDA relaxation in VASP, 9 runs (23 atoms): 115 to 1,185 s each on 16 vCPUs (AMD EPYC, Intel Xeon).", "LDA forces on displaced atoms in VASP, 19 runs (23 atoms): 103 to 1,541 s each on 16 vCPUs (AMD EPYC, Intel Xeon).", "r²SCAN+rVV10 relaxation under constant forces in VASP, 2 runs (23 atoms): 1,025 to 1,645 s each on 16 vCPUs (AMD EPYC).", "r²SCAN+rVV10 levels on a fine mesh in VASP (23 atoms): 536 s on 16 vCPUs (Intel Xeon).", "PBEsol relaxation under constant forces in VASP, 2 runs (23 atoms): 267 to 329 s each on 16 vCPUs (AMD EPYC, Intel Xeon).", "PBEsol levels on a fine mesh in VASP, 6 runs (23 atoms): 248 to 478 s each on 16 vCPUs (AMD EPYC, Intel Xeon).", "LDA permittivity and Born charges by perturbation theory in VASP (23 atoms): 1,314 s on 16 vCPUs (AMD EPYC).", "LDA relaxation under constant forces in VASP, 2 runs (23 atoms): 287 to 304 s each on 16 vCPUs (AMD EPYC).", "LDA levels on a fine mesh in VASP (23 atoms): 235 s on 16 vCPUs (Intel Xeon).", "HSE06 single point in VASP, 5 runs (23 atoms): 527 to 744 s each on 32 vCPUs (AMD EPYC, Intel Xeon).", "dielectric-dependent hybrid single point in VASP (23 atoms): 517 s on 32 vCPUs (AMD EPYC).", "r²SCAN+rVV10 permittivity and Born charges in finite fields in VASP (23 atoms): 3,316 s on 32 vCPUs (AMD EPYC).", "a relaxation with the learned potential PET-MAD, 4 runs (23 atoms): 42 to 69 s each on 8 vCPUs (AMD EPYC, Intel Xeon)."]}